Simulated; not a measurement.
{"title": "A matched pair for the selective deposition of Mo: Mo(NtBu)₂(NMe₂)₂, with pyridine as the inhibitor, on TiN(100) and on Al₂O₃", "precursor": "Mo(NtBu)₂(NMe₂)₂ [bis(tert-butylimido)bis(dimethylamido)molybdenum]", "inhibitor": "pyridine", "co-reactant": "H₂ [hydrogen]", "series": ["Selective deposition: each precursor, after pyridine, on two surfaces. The first is bare TiN(100), and the second is amorphous Al₂O₃ with 7.2 OH per nm²", "Selective deposition: Mo(NtBu)₂(NMe₂)₂ [bis(tert-butylimido)bis(dimethylamido)molybdenum], after each inhibitor, on two surfaces. The first is bare TiN(100), and the second is amorphous Al₂O₃ with 7.2 OH per nm²"], "method": "Plane-wave PAW DFT, on periodic slabs. Learned potentials quenched any glass and proposed the poses and paths, and r²SCAN+rVV10 refined the lowest, so it gives the structures, bond lengths and charges. The other functionals' energies are single points on those structures, with hybrids only where the slab has a gap. A lower pose or path may exist, and only a few sorts of first reaction were searched. On a layer those were up to three sorts at what is left of the surface, and one attack on the inhibitor.", "known_errors": "Such calculations failed our test of whether they predict a measured selectivity. A kinetic rule, which we fixed beforehand, turned their energies into a call of growth on one surface, on the other, or with no selectivity. It was right for 22 of 50 published cases (44%), where always saying “no selectivity” is right for 25. Of the 25 selective cases it got 6 and had 3 backwards, and it called 9 of the other 25 selective. Where all the functionals agreed it was right for 19 of 38. On 24 further cases it got 11, as does that same guess. This tests the slabs, the energies and that rule together, and says nothing of any one energy's accuracy. The simpler comparisons of rates that are given here weren't tested themselves, and neither they nor the methods' agreement should be read as a forecast of whether or where a film grows. Each surface is one small, ideal patch, which is taken to stay as it is. A rate is that of the most reactive site that was found, however scarce, so a face with few such sites can seem as reactive as one with many. Steps, grain boundaries, dirt, later reactions, the precursor's decomposition in the gas and the growth of nuclei are left out, so a ratio of first steps' rates isn't a film's selectivity. This method's transition states missed our check against measurements: r²SCAN+rVV10 put 18 of 19, mostly of small molecules on silicon and metals, lower against the gas than experiments do, and was off by 0.38 eV on average (76% of their mean size, or 3.7 decades in a rate at 250 °C), and rev-vdW-DF2 by 0.30 eV (59%). A second check judged r²SCAN+rVV10's mean errors by pass marks that we fixed beforehand. Its measurements are mostly of small molecules, and its desorptions mostly of weakly bound ones, near 200 K. The 55 free-energy barriers to desorption from metals were 22% off, mostly too high, which passes, but is no better than guessing one value for all (rev-vdW-DF2 was 30% off, mostly too low, and misses). Without Au and Ag r²SCAN+rVV10's error is 32%, which would miss. The 31 on bare oxides and graphite were 18% off, which passes (rev-vdW-DF2 was 29% off, and misses). The 20 prefactors of desorption were 1.5 decades off, mostly too high, which only just passes, but is no better than guessing one value for all. The 16 free-energy barriers to a first reaction on metals were 26% off, mostly too low, which misses (rev-vdW-DF2 was 26% off, mostly too low, and misses). The 14 free-energy barriers to a layer's decomposition on metals were 51% off, mostly too high, which misses, and is no better than guessing one value for all (rev-vdW-DF2 was 50% off, and misses). The worst was four times too high, in a perfect layer that left its fragments no free site, and 3 more layers gave no value. The 10 chances that a precursor reacts at a collision were 4.2 decades off, too high in 8, which misses, and is no better than guessing one value for all (rev-vdW-DF2 was 4.0 decades off, too high in 8, and misses). About half of those references are our estimates from the dose that saturates a face, whereas the calculation is for its best site. The 12 chances that H₂ or CH₄ reacts at a collision with a metal were 1.6 decades off, too high in 12, which passes (rev-vdW-DF2 was 1.0 decades off, too high in 10, and passes). The 43 full layers' densities were 27% off, which misses. On metals the outcome was right for 42 of 43 molecules that react on heating, and 18 of 27 that leave whole, which misses. Another 5 of its slowest cases hadn't ended. No rate was checked for a precursor of Mo, Ru or Hf, on a native oxide, or for any precursor on a layer. The Al₂O₃ slab isn't in its lowest form. The values here count from the slab as it was prepared, unless they say otherwise.", "definitions": "Energies are electronic ones, in eV, with no zero-point term. A binding energy, a top and a reaction energy count from the surface and the molecule apart, and are negative where they lie lower. A reaction's top is its highest saddle, or what stands in for one, and its products may lie higher still. Its barrier is that top above the whole molecule's bound state, as it's given. No barrier was searched between that state and the gas or a path's start, so the desorption barrier is taken as the binding's size. A reaction's values are those of the site where its path was followed, and its product may lie lower at another. A table of the fastest reaction's rates takes each method's own fastest at each temperature. Where an earlier saddle is given, though, it does lie between the gas and the bound state, and the top is the highest after it. But on a layer each reaction's way in from the gas was followed too, and gives the top where it's the harder step. A layer's loss counts from the intact layer, with any co-reactant apart. It's that of one of the better-held molecules, so a weaker one may go sooner, and the last ones later. A method that has no value for it is given r²SCAN+rVV10's in the fates. Those and the uptakes are a freshly dosed layer's, before any co-reactant. A star marks what is bound to the surface, and ·H a molecule or ligand that has taken up a hydrogen.", "rates": {"about": "Rates are by transition-state theory, from each named method's energies on r²SCAN+rVV10's structures, with a value for each temperature. The spread is the range of the methods' logarithms. rev-vdW-DF2 and optB88-vdW are close kin, so their agreement shows little. Gases are ideal, with their translation, rigid rotation, symmetry number and spin. Calculated vibrations are r²SCAN+rVV10's harmonic ones, of the whole molecule and of the surface's light atoms that it engages. A small imaginary one counts as real, and any under 50 cm⁻¹ is raised to that. Estimated vibrations come from a rule of ours, which turns a gas's rigid motions into soft vibrations and is fitted to calculated ones, so their prefactors are only typical ones. On 919 calculated states, most of them outside that fit, it misses the free energy's thermal part by 12% on average (about 13-fold in a rate at 280 °C), and by far more with bulky ligands, so it's shifted to match a like calculated state where there is one. For a bulky precursor that is bonded or reacting on an insulator's layer, that shift instead comes from fits of ours to how tightly its structure is held, made on about 4,000 calculated states. With each face left out in turn, they miss those states' thermal part by 5% on average (about threefold in a rate at 250 °C). They're less sure in the most crowded states, and at a top that is no saddle. On a conductor's layer the same fits are used, and are less sure, since they were made on insulators. They're corrected there by half of their mean miss on the clean face, for that precursor or else for others. Every site is taken to cover 0.2 nm², to match the calculated one, to ignore its neighbours and to trap each molecule that strikes it while it's empty. Desorption follows from that by detailed balance. Where an earlier saddle lies between the gas and the bound molecule, desorption has to cross that too. “At once” marks a constant over kT/h, about 10¹³ s⁻¹, where this theory fails and no spread is given. A reaction's rate is how fast an unreacted site is converted for good, if that were its only reaction. A product can fall back until its by-product leaves, or until a further step uses it up, which is assumed to take a second. Only the time that a site spends unreacted is counted, so a rate can exceed that step's. A layer's group that leaves as a molecule counts as lost only once it's in the gas. An H atom that splits off an arriving molecule on a metal is assumed not to return. The rate includes the wait for a molecule, so it can't exceed the collisions, and methods that all reach that limit may still differ on the barrier. Tunnelling, other conformers and a weakly bound molecule's free gliding are left out, so the spread isn't the whole error. These are single steps on an ideal face, and not rates of growth.", "celsius": [150, 250, 350], "pressures_Pa": {"precursor": 10, "inhibitor": 100, "co-reactant": 100}}, "surfaces": {"TiN(100)": {"is": "bare TiN(100)", "work_function_eV": {"r²SCAN+rVV10": 2.78}}, "Al₂O₃": {"is": "amorphous Al₂O₃ with 7.2 OH per nm²", "note": "This is one patch of 1.1 nm² of one glass, whose sites differ from each other and from other patches'.", "slab's_band_edges_from_the_vacuum_eV": {"r²SCAN+rVV10": {"highest_filled": -6.72, "lowest_empty": -2.13}, "HSE06-D3(BJ)": {"highest_filled": -7.6, "lowest_empty": -1.92}}}}, "precursor_on_the_clean_surfaces": {"TiN(100)": {"cell": "1.78 nm², 160 atoms before the gas, 3×3 k-points and 510 eV", "whole_molecule": {"held_by": "4 bonds between its N and the face's Ti and 1 bond between its Mo and the face's N", "shortest_distances_Å": {"its N to the face's Ti": 1.93, "its Mo to the face's N": 2.06}, "its_most_stretched_bond": "Mo–N, by 16%", "bader_charge_of_the_bound_molecule_e": -1.49, "binding_energy_eV": {"r²SCAN+rVV10": -4.38, "rev-vdW-DF2": -3.51, "optB88-vdW": -3.94, "spread": "0.87 eV (20%)"}, "vibrations": "calculated", "desorption": {"log10_prefactor_per_second_at_250_C": 24.7, "log10_rate_constant_per_second": {"r²SCAN+rVV10": [-26.5, -16.7, -10.1], "rev-vdW-DF2": [-16.2, -8.3, -3.0], "optB88-vdW": [-21.3, -12.5, -6.5], "spread": [10.3, 8.4, 7.1]}}}, "fastest_reaction_by_r²SCAN+rVV10_at_250_C": {"equation": "Mo(NtBu)₂(NMe₂)₂ → Mo(NtBu)₂(NMe₂)* + NMe₂*", "doubts": ["Some of these results are doubtful; see the notes after them."], "sort": "scission of its Mo–NMe₂ bond", "lengths_at_its_top_Å": {"Mo–N, parting": 3.7}, "bader_charge_of_the_gas's_atoms_at_its_end_e": -1.53, "reaction_energy_eV": {"r²SCAN+rVV10": -4.17, "rev-vdW-DF2": -3.3, "optB88-vdW": -3.75, "spread": "0.87 eV (21%)"}, "vibrations": "calculated", "log10_prefactor_per_second_at_250_C": 13.6, "notes_on_the_results": {"doubts": ["By r²SCAN+rVV10 at 250 °C its product mostly falls back, so its rate rests on the assumed further step, and would be higher if that is quicker."]}}, "other_reactions": [{"equation": "Mo(NtBu)₂(NMe₂)₂ → C₁₂H₂₉MoN₄* + H*, by C–H scission, with the H going to the face's N", "doubts": ["Some of these results are doubtful; see the notes after them."], "r²SCAN+rVV10": {"reaction_energy_eV": -2.49}, "notes_on_the_results": {"doubts": ["At 250 °C its product mostly falls back.", "Its product is only a shoulder just past the saddle, and no settled form of it was found."]}}]}, "Al₂O₃": {"cell": "2.22 nm², 222 atoms before the gas, 1×1 k-points and 540 eV", "doubts": ["Some of these results are doubtful; see the notes after them."], "whole_molecule": {"held_by": "1 bond between its N and the face's Al, 1 bond between its Mo and the face's O and 2 hydrogen bonds between its N and the face's H", "shortest_distances_Å": {"its N to the face's Al": 1.97, "its Mo to the face's O": 2.08, "its N to the face's H": 1.49}, "its_most_stretched_bond": "Mo–N, by 13%", "bader_charge_of_the_bound_molecule_e": 0.0, "binding_energy_eV": {"r²SCAN+rVV10": -1.76, "rev-vdW-DF2": -1.32, "optB88-vdW": -1.71, "HSE06-D3(BJ)": -1.75, "ωB97M-V": -1.79, "spread": "0.47 eV (27%)"}, "vibrations": "calculated", "desorption": {"log10_prefactor_per_second_at_250_C": 24.6, "log10_rate_constant_per_second": {"r²SCAN+rVV10": [4.5, 8.3, 10.9], "rev-vdW-DF2": [9.7, 12.3, 12.8], "optB88-vdW": [5.0, 8.7, 11.3], "HSE06-D3(BJ)": [4.5, 8.3, 10.9], "ωB97M-V": [4.1, 8.0, 10.7], "spread": [5.6, 4.3, 2.1]}}}, "fastest_reaction_by_r²SCAN+rVV10_at_250_C": {"equation": "O–H* + Mo(NtBu)₂(NMe₂)₂ → O–Mo(NtBu)₂(NMe₂)* + HNMe₂ (one of its paths)", "doubts": ["Some of these results are doubtful; see the notes after them."], "sort": "exchange of its NMe₂ with the face's O–H", "lengths_at_its_top_Å": {"O–H, parting": 1.17, "H–N, forming": 1.35, "Mo–O, forming": 2.63}, "reaction_energy_with_the_by_product_in_the_gas_eV": {"r²SCAN+rVV10": -0.85, "rev-vdW-DF2": -0.6, "optB88-vdW": -0.92, "HSE06-D3(BJ)": -1.03, "ωB97M-V": -0.97, "spread": "0.43 eV (51%)"}, "the_same_with_the_product_settled_to_a_lower_form_which_the_rates_do_not_use_eV": {"r²SCAN+rVV10": -1.72, "rev-vdW-DF2": -1.39, "optB88-vdW": -1.73, "HSE06-D3(BJ)": -1.85, "ωB97M-V": -1.95, "spread": "0.56 eV (33%)"}, "desorption_barrier_of_the_by_product_eV": {"r²SCAN+rVV10": 1.52, "rev-vdW-DF2": 1.4, "optB88-vdW": 1.54, "HSE06-D3(BJ)": 1.38, "ωB97M-V": 1.65, "spread": "0.27 eV (18%)"}, "vibrations": "calculated", "log10_prefactor_per_second_at_250_C": 15.0, "notes_on_the_results": {"doubts": ["Another proposed path, which might be lower, came to nothing in DFT."]}}, "other_reactions": [{"equation": "O–H* + Mo(NtBu)₂(NMe₂)₂ → O–Mo(NtBu)(NHtBu)(NMe₂)₂*", "doubts": ["Some of these results are doubtful; see the notes after them."], "r²SCAN+rVV10": {"earlier_saddle_on_the_way_to_the_bound_molecule_eV": -1.51, "reaction_energy_eV": -1.77}, "notes_on_the_results": {"doubts": ["At 250 °C its product mostly falls back.", "Its product is only a shoulder just past the saddle, and no settled form of it was found.", "Its path starts from a form in which a proton has moved. The one way there that DFT traced has a saddle above the rest of its path, at about -1.51 eV in r²SCAN+rVV10. The bound molecule lies behind that too, so it counts in the rate from the gas, but not in the barrier from there. Another way might be lower."]}}, {"equation": "O–H* + Mo(NtBu)₂(NMe₂)₂ → O–Mo(NtBu)₂(NMe₂)* + HNMe₂ (one of its paths)", "doubts": ["Some of these results are doubtful; see the notes after them."], "r²SCAN+rVV10": {"reaction_energy_with_the_by_product_in_the_gas_eV": -0.19, "the_same_with_the_product_settled_to_a_lower_form_which_the_rates_do_not_use_eV": -1.03}, "notes_on_the_results": {"doubts": ["No barrier was found.", "Its rate has the by-product leave before the product takes its settled form. If the two go together, the reaction may last more readily than its rate says, by up to 2.6 decades in r²SCAN+rVV10 at 250 °C."]}}], "notes_on_the_results": {"doubts": ["One of the face's protons moved to, or well towards, another atom under the bound molecule. The binding includes that, and no barrier to it was searched for.", "D3's coefficients for Mo switch near these structures, by a step of about 0.13 eV for each such atom, so HSE06-D3(BJ)'s values are less sure."]}}}, "inhibitor_on_the_clean_surfaces": {"TiN(100)": {"cell": "1.16 nm², 104 atoms before the gas, 3×3 k-points and 510 eV", "whole_molecule": {"held_by": "1 bond between its N and the face's Ti and 1 bond between its C and the face's Ti", "shortest_distances_Å": {"its N to the face's Ti": 2.06, "its C to the face's Ti": 2.26}, "its_most_stretched_bond": "C–C, by 6%", "bader_charge_of_the_bound_molecule_e": -1.06, "binding_energy_eV": {"r²SCAN+rVV10": -1.34, "rev-vdW-DF2": -0.94, "optB88-vdW": -1.07, "spread": "0.40 eV (30%)"}, "vibrations": "calculated", "desorption": {"log10_prefactor_per_second_at_250_C": 18.2, "log10_rate_constant_per_second": {"r²SCAN+rVV10": [2.6, 5.6, 7.6], "rev-vdW-DF2": [7.4, 9.5, 10.9], "optB88-vdW": [5.8, 8.2, 9.8], "spread": [4.8, 3.9, 3.3]}}}, "fastest_reaction_by_r²SCAN+rVV10_at_250_C": {"equation": "pyridine → C₅H₄N* + H*, by C–H scission, on the face's metal atoms", "doubts": ["Some of these results are doubtful; see the notes after them."], "sort": "scission of one of its C–H bonds on the face's metal atoms", "lengths_at_its_top_Å": {"C–H, parting": 1.75}, "bader_charge_of_the_gas's_atoms_at_its_end_e": -1.12, "reaction_energy_eV": {"r²SCAN+rVV10": -0.69, "rev-vdW-DF2": -0.35, "optB88-vdW": -0.56, "spread": "0.34 eV (49%)"}, "vibrations": "calculated", "log10_prefactor_per_second_at_250_C": 14.2, "notes_on_the_results": {"doubts": ["By r²SCAN+rVV10 at 250 °C its H could return within a second, so its rate holds only if that H is carried off."]}}, "other_reactions": [{"equation": "pyridine → C₅H₄N* + H*, by C–H scission, with the H going to the face's N", "r²SCAN+rVV10": {"reaction_energy_eV": -0.17}, "notes_on_the_results": {"doubts": ["At 250 °C its product mostly falls back."]}}]}, "Al₂O₃": {"cell": "1.11 nm², 111 atoms before the gas, 1×1 k-points and 540 eV", "doubts": ["Some of these results are doubtful; see the notes after them."], "whole_molecule": {"held_by": "1 bond between its N and the face's Al", "shortest_distances_Å": {"its N to the face's Al": 2.04}, "bader_charge_of_the_bound_molecule_e": 0.01, "binding_energy_eV": {"r²SCAN+rVV10": -1.47, "rev-vdW-DF2": -1.34, "optB88-vdW": -1.48, "HSE06-D3(BJ)": -1.47, "ωB97M-V": -1.49, "spread": "0.15 eV (10%)"}, "vibrations": "calculated", "desorption": {"log10_prefactor_per_second_at_250_C": 17.1, "log10_rate_constant_per_second": {"r²SCAN+rVV10": [1.3, 4.3, 6.3], "rev-vdW-DF2": [2.8, 5.6, 7.4], "optB88-vdW": [1.1, 4.2, 6.3], "HSE06-D3(BJ)": [1.3, 4.3, 6.4], "ωB97M-V": [1.0, 4.1, 6.2], "spread": [1.8, 1.5, 1.2]}}}, "reactions": "None was found, of the sorts that are searched.", "notes_on_the_results": {"doubts": ["One of the face's protons moved to, or well towards, another atom under the bound molecule. The binding includes that, and no barrier to it was searched for."]}}}, "inhibitor_layers": {"TiN(100)": {"form": "a layer of C₅H₄N from pyridine, held by C–Ti and N–Ti bonds (pyridine → C₅H₄N* + ½ H₂)", "doubts": ["Some of these results are doubtful; see the notes after them."], "molecules_in_the_cell": 8, "molecules_per_nm2": 4.5, "height_Å": 5.4, "bonds_to_the_face": {"C–Ti": {"for_each_molecule": 1.0, "mean_Å": 2.22}, "N–Ti": {"for_each_molecule": 1.0, "mean_Å": 2.19}}, "share_of_the_face_hidden_from_above": 0.89, "widest_opening_from_above_Å": 1.6, "widest_opening_with_one_missing_Å": 2.1, "energy_of_adding_the_first_eV": {"r²SCAN+rVV10": -0.8, "rev-vdW-DF2": -0.61, "optB88-vdW": -0.74, "spread": "0.19 eV (24%)"}, "loss_by_H₂": {"equation": "C₅H₄N* + H₂ → pyridine + H*", "reaction_energy_with_the_by_product_in_the_gas_eV": {"r²SCAN+rVV10": 0.79, "rev-vdW-DF2": 0.69, "optB88-vdW": 0.88, "spread": "0.19 eV (24%)"}, "vibrations": "calculated", "log10_rate_per_molecule_per_second": {"r²SCAN+rVV10": [-2.2, -1.1, -0.3], "rev-vdW-DF2": [-2.5, -1.3, -0.6], "optB88-vdW": [-3.0, -1.7, -0.9], "spread": [0.8, 0.6, 0.6]}}, "notes_on_the_results": {"doubts": ["The program warned of the cell with 1 molecule (density in vacuum).", "The program warned of the cell with 2 molecules (density in vacuum).", "The program warned of the cell with 3 molecules (density in vacuum).", "The program warned of the cell with 4 molecules (density in vacuum).", "The program warned of the cell with 5 molecules (density in vacuum).", "The program warned of the cell with 6 molecules (density in vacuum).", "The program warned of the cell with 7 molecules (density in vacuum).", "The program warned of the cell with 8 molecules (density in vacuum).", "The program warned of the cell with 9 molecules (density in vacuum).", "The program warned of the layer with a hole (density in vacuum)."]}}, "Al₂O₃": {"form": "a layer of whole pyridine molecules (pyridine → pyridine*)", "doubts": ["Some of these results are doubtful; see the notes after them."], "molecules_in_the_cell": 1, "molecules_per_nm2": 0.9, "height_Å": 4.3, "bonds_to_the_face": {"N–Al": {"for_each_molecule": 1.0, "mean_Å": 2.04}}, "share_of_the_face_hidden_from_above": 0.2, "widest_opening_from_above_Å": 8.3, "face's_protons_left_in_the_cell": {"O–H": 8}, "energy_of_adding_the_first_eV": {"r²SCAN+rVV10": -1.46, "rev-vdW-DF2": -1.35, "optB88-vdW": -1.49, "HSE06-D3(BJ)": -1.44, "ωB97M-V": -1.48, "spread": "0.14 eV (10%)"}, "notes_on_the_results": {"doubts": ["The layer that we call full hides 20% of the face, not counting the face's own groups, and has an opening 8.3 Å wide. One more molecule can be added, and only our criterion on its energy stops the layer there."]}}}, "precursor_on_a_full_layer": {"TiN(100)": {"cell": "1.78 nm², with 240 atoms in the slab and its layer, 2×2 k-points and a cutoff of 510 eV", "not_searched": ["The clean face's reaction Mo(NtBu)₂(NMe₂)₂ → C₁₂H₂₉MoN₄* + H*, by C–H scission, with the H going to the face's N wasn't searched here."], "whole_molecule": {"held_by": "no bond or hydrogen bond, going by distances", "shortest_distances_Å": {"its H to an inhibitor's H": 2.03}, "height_of_its_Mo_above_the_undisturbed_layer's_highest_heavy_atom_Å": 4.0, "bader_charge_of_the_bound_molecule_e": 0.01, "binding_energy_eV": {"r²SCAN+rVV10": -0.71, "rev-vdW-DF2": -0.6, "optB88-vdW": -0.96, "spread": "0.36 eV (51%)"}, "vibrations": "estimated", "desorption": {"log10_rate_constant_per_second": {"r²SCAN+rVV10": [12.6, "at once", "at once"], "rev-vdW-DF2": ["at once", "at once", "at once"], "optB88-vdW": [9.6, 11.5, 12.8]}}}}, "Al₂O₃": "It wasn't calculated, since this layer isn't shown to stay at any of these temperatures, by any of the methods."}, "precursor_on_a_layer_with_one_molecule_missing": {"TiN(100)": {"cell": "1.78 nm², with 230 atoms in the slab and its layer, 2×2 k-points and a cutoff of 510 eV", "not_searched": ["The clean face's reaction Mo(NtBu)₂(NMe₂)₂ → C₁₂H₂₉MoN₄* + H*, by C–H scission, with the H going to the face's N wasn't searched here."], "whole_molecule": {"held_by": "no bond or hydrogen bond, going by distances", "shortest_distances_Å": {"its H to an inhibitor's H": 2.21}, "height_of_its_Mo_above_the_undisturbed_layer's_highest_heavy_atom_Å": 3.4, "bader_charge_of_the_bound_molecule_e": 0.01, "binding_energy_eV": {"r²SCAN+rVV10": -0.73, "rev-vdW-DF2": -0.62, "optB88-vdW": -0.97, "spread": "0.35 eV (48%)"}, "vibrations": "estimated", "desorption": {"log10_rate_constant_per_second": {"r²SCAN+rVV10": [12.3, "at once", "at once"], "rev-vdW-DF2": ["at once", "at once", "at once"], "optB88-vdW": [9.5, 11.4, 12.8]}}}}, "Al₂O₃": "It wasn't calculated, since this layer isn't shown to stay at any of these temperatures, by any of the methods."}, "comparison": {"about": "These are calculated steps on ideal slabs, and no forecast of whether or where a film grows, even where the methods agree. A rule that we built on such steps called 22 of 50 published cases of selective deposition rightly (44%), where always saying “no selectivity” gets 25. What follows comes from the same states as the rates above. The precursor's uptake is how often an empty site gains it for at least a second. Where the bound molecule stays that long, every collision is assumed to count, less any that a calculated saddle before that state turns back. Otherwise it's the collisions times the chance of its likeliest reaction that leaves its central atom there. It has a range where a product can fall back or carry that atom off, or where the whole molecule, if it ignored its neighbours, would fill most sites but leaves within a second, as the further step that uses that state up takes a second or no time. Where r²SCAN+rVV10 has a by-product leave within that second, its calculated exit is the further step, and gives no range. By our own criterion the inhibitor stays where a lone molecule takes the layer's form within 100 s at 100 Pa, and then can't return to the gas within a second. A form that loses an H to a metal, or an acidic one to a bare metallic nitride's N or a metal's adsorbed O (whose hop to the metal is assumed), stays instead unless it's over 0.2 eV uphill in free energy, with that H adsorbed or gone as H₂ at 0.1 Pa, and always where we lack the H's energy. The layer is then taken to be complete, unless heat removes one of its molecules, or takes one over the top of a scission on a metal (other than a β hydrogen's), within a second, which may only thin it, and the precursor then has no rate. Nor has it where a form that wouldn't last crosses such a top, or loses one of two fragments other than H, sooner than it returns to the gas. Otherwise, where no form stays the surface is taken to be clean, though a few molecules may still break there, and where only another form does, whose layer wasn't calculated, the precursor has no rate. A layer is full by our own cut-off on what a further molecule gains, and a missing molecule's site is as it was before the inhibitor came. Further bonds, cross-links and reactions of a molecule's leftover ligands are left out, and only a few sorts of loss were searched. A form that has given off a by-product is assumed not to return, though on a hydroxylated oxide it might, by taking a neighbouring OH's proton.", "the_inhibitor's_fate": {"TiN(100)": {"note": "These leave out its decomposition, which has no calculated rate.", "r²SCAN+rVV10": ["stays unless it decomposes", "stays unless it decomposes", "stays unless it decomposes"], "rev-vdW-DF2": ["stays unless it decomposes", "stays unless it decomposes", "stays but may not fill its layer"], "optB88-vdW": ["stays unless it decomposes", "stays unless it decomposes", "stays unless it decomposes"]}, "Al₂O₃": {"r²SCAN+rVV10": ["doesn't stay", "doesn't stay", "doesn't stay"], "rev-vdW-DF2": ["doesn't stay", "doesn't stay", "doesn't stay"], "optB88-vdW": ["doesn't stay", "doesn't stay", "doesn't stay"], "HSE06-D3(BJ)": ["doesn't stay", "doesn't stay", "doesn't stay"], "ωB97M-V": ["doesn't stay", "doesn't stay", "doesn't stay"]}}, "log10_of_the_precursor's_uptake_on_TiN(100)_over_that_on_Al₂O₃": {"without the inhibitor": {"r²SCAN+rVV10": [0.0, 0.0, 0.6], "rev-vdW-DF2": [0.2, "0.3 to 1.6", "1.8 to 2.8"], "optB88-vdW": [0.0, 0.0, 0.2], "spread": [0.2, 1.6, 2.6]}}, "at_250_C": {"the inhibitor": "By r²SCAN+rVV10, on TiN(100) the inhibitor stays unless it decomposes, and on Al₂O₃ it doesn't stay. On TiN(100) the layer's form lasts only if the H that it loses is carried off. On TiN(100) H₂ removes a better-held molecule of the layer in about 10^1 s (C₅H₄N* + H₂ → pyridine + H*, +0.8 eV). What that leaves can differ from the calculated gap. On TiN(100) no rate is given for the layer's loss by heat.", "without the inhibitor": "By r²SCAN+rVV10, on TiN(100) the precursor binds by 4.4 eV and stays, and is assumed to be taken up at every collision, which is an upper limit, as any barrier on its way in is left out. On Al₂O₃ the precursor is taken up by reacting (O–H* + Mo(NtBu)₂(NMe₂)₂ → O–Mo(NtBu)₂(NMe₂)* + HNMe₂ (one of its paths)), at about 10^4 s⁻¹. Its calculated uptake is within tenfold on the two by r²SCAN+rVV10 and optB88-vdW, but left undecided between the two by rev-vdW-DF2. It's over 1 s⁻¹ on both by all 3 methods."}}, "run_times": {"about": "Measured hours of all the calculations that this pair draws on, most of which other records share. A card is a GPU.", "programs": ["dft", "dft", "PET-MAD-S 1.6.0", "dft-python", "simple-dftd3 1.7"], "r²SCAN+rVV10": {"core_hours": 2455.64}, "rev-vdW-DF2": {"core_hours": 165.21}, "optB88-vdW": {"core_hours": 177.98}, "HSE06-D3(BJ)": {"core_hours": 8.41, "card_hours": 0.1}, "ωB97M-V": {"core_hours": 42.32, "card_hours": 0.37}, "searches, and other runs": {"core_hours": 978.42, "card_hours": 0.3}}}